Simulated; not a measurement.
{"formula": "La3FeGaS7", "space_group": "P6_3", "property": "band gap and magnetic moments under pressure", "method": {"name": "r²SCAN, from cells of slightly less and more volume with the shape and atoms relaxed, at 0 K", "program": "dft", "known_error": "In our tests of r²SCAN on nine mostly stiff crystals without moments, the gap's dE/d ln V was on average 1.0 eV from the measured one and its dE/dP 7 meV per GPa, though a soft crystal's error per GPa can be many times that, and those tests say nothing of a magnet's slopes."}, "notes": ["The remaining notes are on the crystal's structure and ground state.", "r²SCAN can choose the wrong magnetic order, or give one to a crystal that really has none."], "caution": "Some of these results are doubtful; see the notes after them.", "structure": {"cell": {"a": 10.194, "c": 6.095}, "sites": [["La", "6c", 0.1426, 0.3738, 0], ["Fe", "2a", 0, 0, 0.207], ["Ga", "2b", "1/3", "2/3", 0.5801], ["S", "2b", "1/3", "2/3", 0.2133], ["S", "6c", 0.0886, 0.2287, 0.451], ["S", "6c", 0.0983, 0.5791, 0.7264]], "relaxed_in": "r²SCAN", "starting_structure": "a measured one from the Crystallography Open Database"}, "values": {"gap_slope_with_pressure_meV_per_GPa": -8.2, "gap_slope_with_log_volume_eV": 0.48, "least_direct_gap_slope_with_log_volume_eV": 0.29, "log_moment_slope_with_log_volume": 0.19, "hydrostatic_bulk_modulus_GPa": 58.1}, "ground_state": {"method": "r²SCAN", "program": "dft", "energy_above_hull_meV_per_atom": 0, "band_gap_eV": 0.78, "magnetic_order": "antiferromagnetic", "kind_of_order_is_decided_in_this_method": false}, "notes_on_the_results": {"notes": ["With 2% less and more volume (steps of 0.02 in ln V), and the shape and atoms relaxed, in the same magnetic order, the pressure changes by +1.23 and −1.10 GPa, which is a bulk modulus of 58.1 GPa. Each 1% of volume changes a by 0.21% and c by 0.57%.", "The r²SCAN gap changes by −10 meV when squeezed and by +9 meV when stretched, so dE/d ln V is 0.48 eV and dE/dP is −8.2 meV per GPa.", "The least direct gap changes by −7 meV when squeezed and by +5 meV when stretched, so its dE/d ln V is 0.29 eV and its dE/dP is −5.0 meV per GPa.", "The integral of the spin density's size, which is 0.32 μB per atom, changes by −0.40% when squeezed and by +0.37% when stretched, so d ln m/d ln V is 0.19.", "A slope of under 1 eV in the volume is within the method's error, so even its sign is unsure.", "The remaining notes are on the crystal's structure and ground state.", "The magnetic order is undecided, since the states that were compared may fill their orbitals differently.", "A distortion to a lower symmetry strains the crystal by up to 0.6% and shifts atoms by up to 0.04 Å, which is averaged out in the structure that is given.", "Without a U, the gap in r²SCAN of a compound with moments on an open d shell can be several times too narrow."]}, "run_times": {"this_property": ["r²SCAN relaxation in a fixed cell, 7 runs (48 atoms, 40 k-points, spin-polarised): from 7.5 min (4 steps) to 17 min (5 steps) on 16 vCPUs (AMD EPYC), summing to 79 min.", "r²SCAN single point, 3 runs (24 atoms, 80 k-points, spin-polarised): 81 to 94 s each on 16 vCPUs (AMD EPYC), summing to 4.3 min.", "r²SCAN single point with band energies, 3 runs (24 atoms, 80 k-points, bands at 101 k-points, spin-polarised): 3.1 to 3.5 min each on 16 vCPUs (AMD EPYC), summing to 9.8 min.", "Together these used 25 vCPU-hours."]}}